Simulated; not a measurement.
{"material": "amorphous SiO₂/largely crystalline HfO₂ with an oxide layer of P, at 10.9×10¹⁴ cations/cm²", "family": "thinner and thicker dipole layers between amorphous silica and largely crystalline hafnia", "design": {"dopant": "P", "codopant": null, "share": 50, "cations": 12}, "added_cations_1e14_per_cm2": {"P": 10.88}, "method": "Learned potentials made this structure. NEP89 quenched the two films, and PET-MAD relaxed them, and then, with every mass set to 25 u, melted the middle of the stack at 5000 K, held it at 3200 K for 4.5 ps, cooled it to 1400 K in 9 ps and then to 100 K, and relaxed it. r²SCAN at 500 eV (PAW, Γ point, dipole correction) then relaxed it for up to 12 steps, towards 0.12 eV/Å. Atoms tagged 0 stayed where the potentials put them, and those tagged 2 moved as one body. The undoped stacks' and crystalline oxides' values were calculated beforehand in the DFT code, with the same PAW files. A threshold shift is the vacuum step of a blank, which is the same stack with a layer of HfO₂, less this stack's. In trials with P alone, at eight cations a cell, no chain of bonds joined the silica to the hafnia in 3 of 16 cells. The shift of such a cell is that of two separate faces with the oxide between them, and not of a bonded gate stack. The blank's layer has as many cations as this one. What HSE06 adds to the blank is taken from a blank with eight. No cell was tested for whether bonds still join the silica to the hafnia.", "check_against_measurements": "At this dose the method failed its check. With La, Al and Y, mean shifts from the blank were 0.37 V off, where predicting no shift gives 0.29, though the three came out in the measured order. From the stack with no layer, which wasn't the check's zero, they were 0.20 V off. The measured values were interpolated or scaled from other doses, and the other elements and quantities are unchecked at this one. No measured shift was compared for P.", "limits": "There is no silicon channel, gate metal or fixed charge, and the layer was put at the interface by hand. The potentials have no explicit long-range electrostatics. PET-MAD's energies favour large dipoles more than r²SCAN's do, so it probably exaggerates differences between layers. The slab's free faces can set its gap. The melt's height is fixed by an assumed volume for each oxide, which the added thickness mostly repeats.", "note": "This is one small glass. Its step scatters from glass to glass by 0.6 to 1.2 V, depending on the layer, so only the mean of many is a prediction. A state's shares are as the DFT code divides it among the atoms, and another division would give other shares.", "zero_of_the_shifts": "The blank only adds HfO₂ to HfO₂, which should shift nothing, yet its vacuum step lies 0.41 ± 0.05 V from that of the stack with no layer, for an unknown cause. So the zero of these shifts is unsure by about that much, and those from the blank were mostly more negative than the measured ones.", "threshold_shift_of_all_cells_V": {"mean": -1.039, "standard_error": 0.156, "cells": 119, "mean_from_the_stack_with_no_layer": -0.634}, "r2SCAN": {"vacuum_step_hafnia_less_silica_eV": -0.626, "slab_gap_eV": 4.358, "highest_filled_state_shares": {"O": 0.95, "Si": 0.0, "Hf": 0.02, "P": 0.03}, "lowest_empty_state_shares": {"O": 0.47, "Si": 0.07, "Hf": 0.46, "P": 0.01}, "threshold_shift_V": -1.357, "largest_force_left_eV_per_angstrom": 0.12, "dopants": {"P": {"effective_coordination_number": 3.84, "oxygen_bond_angstrom": 1.533, "share_of_its_oxygens_on_Si": 0.23, "share_of_its_oxygens_on_Hf": 0.55}}, "Si_O_Si_bridges": 43, "oxygens_on_one_Si": 10, "O_O_bonds": 0}, "structure_from_the_learned_potentials": {"cell_angstrom": [10.5, 10.5, 32.0], "elements": "O O O O Si O Si O O O O O Si O O Si Si Si O Si Si O O O Si O Si O O Si O O O Si O O O O O Si Si O O Si O O O O O Si Si O O O O O O Si Si O Si O O O Si Si O O Si O O Si O O Hf Hf O O O O O O O O O Hf Hf O Hf O Hf Hf Hf Hf O O Hf O Hf O O O O O O O O Hf Hf O Hf Hf Hf O O O Hf O O O O O O Hf O Hf O O O O O O Hf Hf O O O Hf O O O O Hf Hf O P P O O O O O O P O O P O P P O O P O P P O O O O O O O O O O O O P O O P P O O O", "tags": "101100001101111010111001000011101101111100010001011101000000111001010010112112121122211212111222212212111212222211222221211211111212212111122212111111111111111111111111111111111111111111", "positions_angstrom": [[4.62, 8.151, 10.141], [8.443, 6.073, 7.751], [6.336, 4.004, 12.448], [5.485, 10.308, 11.731], [9.724, 2.888, 8.233], [2.887, 0.908, 7.937], [4.263, 3.494, 6.905], [10.034, 6.24, 5.741], [0.927, 9.152, 9.947], [0.69, 0.347, 11.865], [4.219, 4.968, 6.238], [9.183, 6.424, 10.45], [3.323, 1.872, 9.222], [4.934, 5.522, 10.429], [0.952, 7.983, 12.214], [7.697, 0.242, 5.762], [0.869, 1.918, 11.467], [8.454, 5.959, 6.118], [7.144, 1.812, 10.986], [1.982, 6.729, 12.271], [5.77, 5.407, 11.828], [3.634, 6.554, 8.1], [2.22, 6.694, 5.935], [9.862, 2.631, 11.432], [1.938, 1.7, 6.851], [7.77, 4.581, 5.528], [6.352, 8.117, 6.022], [4.83, 7.526, 5.878], [7.912, 4.173, 10.07], [6.037, 0.72, 10.533], [9.191, 5.864, 13.173], [3.028, 2.708, 6.149], [8.91, 8.822, 8.963], [8.808, 5.356, 9.245], [8.655, 2.882, 7.045], [9.075, 1.86, 9.274], [6.98, 6.431, 11.721], [4.855, 5.831, 13.143], [2.014, 2.041, 10.255], [8.457, 2.646, 10.556], [7.491, 9.409, 8.405], [9.236, 10.458, 5.319], [0.541, 7.594, 7.836], [1.343, 9.414, 11.482], [6.641, 9.567, 5.29], [3.904, 3.24, 8.497], [10.012, 4.357, 8.867], [6.698, 10.078, 9.61], [6.643, 8.289, 7.605], [3.952, 6.699, 9.752], [8.618, 5.805, 14.728], [2.943, 9.56, 11.562], [7.672, 0.173, 7.396], [1.378, 7.67, 19.558], [0.144, 10.117, 7.604], [0.609, 8.67, 5.435], [5.844, 3.1, 6.734], [0.024, 8.908, 8.684], [0.727, 7.261, 6.236], [7.322, 1.73, 5.21], [8.545, 6.735, 11.937], [1.514, 5.212, 12.621], [2.662, 6.623, 10.788], [1.306, 0.767, 5.678], [0.179, 10.134, 5.973], [4.473, 9.105, 11.481], [0.671, 2.4, 7.651], [8.524, 8.281, 12.49], [3.73, 6.478, 6.502], [7.495, 7.1, 5.476], [4.671, 1.31, 9.895], [7.357, 3.101, 6.116], [4.173, 7.237, 21.242], [4.778, 1.897, 23.165], [7.302, 7.145, 26.362], [0.633, 3.663, 22.639], [8.105, 9.446, 17.001], [8.45, 1.895, 26.79], [2.635, 7.71, 17.579], [8.776, 3.646, 24.977], [3.923, 9.362, 19.279], [10.08, 8.789, 23.138], [3.2, 5.391, 26.787], [0.803, 3.642, 24.784], [0.764, 8.894, 26.742], [3.461, 9.116, 21.334], [7.231, 1.781, 19.539], [8.452, 8.893, 26.79], [3.816, 5.243, 21.13], [6.051, 3.647, 24.777], [0.659, 0.05, 22.451], [1.872, 9.488, 18.546], [0.864, 6.998, 22.702], [7.303, 3.645, 26.363], [3.206, 8.898, 26.786], [6.01, 8.896, 26.731], [4.642, 8.897, 25.256], [2.739, 0.109, 17.068], [9.894, 8.896, 25.268], [3.205, 1.896, 26.786], [7.595, 3.937, 19.781], [3.522, 3.645, 24.969], [7.31, 9.002, 22.801], [10.131, 5.354, 23.22], [1.822, 10.171, 20.52], [3.526, 7.146, 24.977], [10.049, 3.77, 17.61], [4.642, 1.897, 25.256], [7.306, 0.144, 26.363], [0.761, 1.897, 26.744], [9.893, 1.896, 25.269], [2.055, 3.644, 26.367], [6.096, 0.087, 22.628], [9.675, 10.4, 21.256], [8.775, 7.148, 24.972], [6.005, 5.396, 26.734], [2.055, 7.145, 26.367], [6.052, 7.144, 24.775], [0.804, 7.148, 24.783], [5.889, 8.418, 18.104], [3.525, 0.148, 24.97], [9.272, 5.975, 18.633], [5.972, 0.304, 18.886], [2.06, 0.145, 26.368], [4.9, 5.528, 22.944], [5.884, 7.23, 22.536], [9.46, 5.781, 16.114], [10.294, 1.868, 23.112], [2.258, 1.793, 22.483], [0.758, 5.4, 26.735], [10.443, 9.672, 18.002], [8.448, 5.398, 26.786], [4.639, 5.395, 25.258], [6.364, 8.834, 16.096], [6.009, 1.898, 26.73], [2.01, 8.711, 22.619], [2.015, 5.299, 22.202], [8.907, 5.429, 20.51], [4.736, 9.01, 23.069], [8.778, 0.145, 24.977], [0.804, 0.144, 24.787], [6.053, 0.144, 24.777], [8.76, 8.658, 21.434], [9.889, 5.398, 25.262], [2.884, 7.119, 13.626], [3.542, 0.181, 15.753], [4.42, 7.188, 13.773], [7.281, 9.531, 14.371], [7.06, 1.257, 21.403], [2.894, 3.882, 14.338], [3.666, 1.816, 15.536], [8.485, 8.914, 19.406], [0.352, 4.094, 14.578], [6.288, 4.375, 18.867], [4.238, 0.585, 21.372], [6.624, 5.192, 17.7], [1.448, 3.985, 13.632], [4.928, 8.23, 12.781], [6.695, 3.522, 13.938], [8.93, 9.814, 18.239], [7.923, 7.32, 14.82], [5.809, 2.914, 18.62], [1.989, 6.688, 18.523], [7.387, 4.736, 14.663], [3.996, 2.696, 14.277], [3.727, 1.906, 22.029], [0.966, 5.925, 17.573], [8.674, 0.804, 18.581], [5.026, 10.26, 16.076], [4.988, 7.457, 15.128], [7.489, 6.657, 21.46], [9.852, 9.057, 14.506], [1.506, 2.737, 12.721], [4.139, 2.05, 12.984], [2.995, 10.017, 14.571], [3.851, 3.133, 21.171], [10.098, 3.972, 21.008], [5.287, 3.525, 14.721], [10.016, 5.219, 17.495], [7.416, 2.267, 13.944], [5.398, 5.052, 19.922], [8.521, 8.685, 14.049], [5.485, 9.397, 19.189], [2.781, 5.642, 19.288], [10.028, 7.056, 21.21], [5.881, 9.088, 20.671]]}, "structure_after_r2SCAN": {"cell_angstrom": [10.5, 10.5, 32.0], "elements": "O O O O Si O Si O O O O O Si O O Si Si Si O Si Si O O O Si O Si O O Si O O O Si O O O O O Si Si O O Si O O O O O Si Si O O O O O O Si Si O Si O O O Si Si O O Si O O Si O O Hf Hf O O O O O O O O O Hf Hf O Hf O Hf Hf Hf Hf O O Hf O Hf O O O O O O O O Hf Hf O Hf Hf Hf O O O Hf O O O O O O Hf O Hf O O O O O O Hf Hf O O O Hf O O O O Hf Hf O P P O O O O O O P O O P O P P O O P O P P O O O O O O O O O O O O P O O P P O O O", "tags": "101100001101111010111001000011101101111100010001011101000000111001010010112112121122211212111222212212111212222211222221211211111212212111122212111111111111111111111111111111111111111111", "positions_angstrom": [[4.654, 8.109, 10.126], [8.443, 6.073, 7.751], [6.403, 4.042, 12.271], [5.442, 10.296, 11.709], [9.724, 2.888, 8.233], [2.887, 0.908, 7.937], [4.263, 3.494, 6.905], [10.034, 6.24, 5.741], [0.893, 9.163, 9.945], [0.646, 0.37, 11.82], [4.219, 4.968, 6.238], [9.186, 6.447, 10.34], [3.316, 1.875, 9.224], [4.912, 5.466, 10.263], [0.923, 8.004, 12.169], [7.697, 0.242, 5.762], [0.835, 1.935, 11.442], [8.454, 5.959, 6.118], [7.128, 1.801, 10.964], [1.878, 6.7, 12.144], [5.769, 5.398, 11.634], [3.634, 6.554, 8.1], [2.22, 6.694, 5.935], [9.836, 2.664, 11.394], [1.938, 1.7, 6.851], [7.77, 4.581, 5.528], [6.352, 8.117, 6.022], [4.83, 7.526, 5.878], [7.883, 4.167, 10.006], [6.019, 0.709, 10.521], [9.085, 6.016, 13.009], [3.028, 2.708, 6.149], [8.907, 8.817, 8.945], [8.796, 5.341, 9.203], [8.655, 2.882, 7.045], [9.066, 1.852, 9.258], [6.907, 6.503, 11.518], [4.797, 5.792, 12.905], [2.0, 2.07, 10.247], [8.431, 2.644, 10.528], [7.491, 9.409, 8.405], [9.236, 10.458, 5.319], [0.541, 7.594, 7.836], [1.326, 9.446, 11.47], [6.641, 9.567, 5.29], [3.904, 3.24, 8.497], [10.012, 4.357, 8.867], [6.699, 10.066, 9.614], [6.643, 8.289, 7.605], [3.943, 6.693, 9.708], [8.411, 6.037, 14.503], [2.921, 9.579, 11.371], [7.672, 0.173, 7.396], [1.422, 7.81, 19.113], [0.144, 10.117, 7.604], [0.609, 8.67, 5.435], [5.844, 3.1, 6.734], [0.024, 8.908, 8.684], [0.727, 7.261, 6.236], [7.322, 1.73, 5.21], [8.466, 6.841, 11.742], [1.348, 5.182, 12.382], [2.64, 6.628, 10.711], [1.306, 0.767, 5.678], [0.179, 10.134, 5.973], [4.434, 9.1, 11.421], [0.671, 2.4, 7.651], [8.43, 8.417, 12.158], [3.73, 6.478, 6.502], [7.495, 7.1, 5.476], [4.672, 1.282, 9.842], [7.357, 3.101, 6.116], [3.94, 7.399, 20.533], [4.409, 2.095, 22.407], [6.915, 7.33, 25.608], [0.41, 3.774, 21.908], [7.828, 9.6, 16.402], [8.062, 2.08, 26.036], [2.245, 7.838, 16.903], [8.389, 3.831, 24.223], [3.629, 9.612, 18.555], [9.747, 8.977, 22.418], [2.812, 5.576, 26.034], [0.415, 3.827, 24.03], [0.376, 9.079, 25.989], [3.115, 9.224, 20.604], [7.039, 2.005, 18.859], [8.064, 9.078, 26.036], [3.574, 5.389, 20.483], [5.663, 3.832, 24.024], [0.298, 0.242, 21.714], [1.559, 9.634, 17.898], [0.598, 7.19, 21.971], [6.915, 3.83, 25.61], [2.818, 9.083, 26.033], [5.622, 9.081, 25.978], [4.254, 9.082, 24.503], [2.386, 0.24, 16.418], [9.506, 9.08, 24.514], [2.817, 2.08, 26.032], [7.414, 4.126, 19.273], [3.134, 3.83, 24.215], [6.952, 9.214, 22.117], [9.717, 5.496, 22.356], [1.456, 10.352, 19.811], [3.138, 7.33, 24.223], [9.641, 3.907, 17.153], [4.254, 2.082, 24.503], [6.918, 0.328, 25.61], [0.373, 2.081, 25.991], [9.506, 2.081, 24.515], [1.668, 3.828, 25.613], [5.728, 0.282, 21.879], [9.289, 10.592, 20.565], [8.387, 7.333, 24.218], [5.618, 5.581, 25.98], [1.668, 7.33, 25.614], [5.664, 7.328, 24.022], [0.417, 7.333, 24.029], [5.63, 8.612, 17.547], [3.138, 0.333, 24.216], [9.057, 6.114, 18.318], [5.708, 0.556, 18.174], [1.672, 0.329, 25.615], [4.578, 5.7, 22.267], [5.574, 7.43, 21.874], [9.29, 6.067, 15.826], [9.942, 2.052, 22.376], [1.902, 1.987, 21.757], [0.37, 5.584, 25.982], [10.139, 9.698, 17.402], [8.06, 5.583, 26.033], [4.251, 5.579, 24.505], [6.126, 8.888, 15.588], [5.622, 2.083, 25.977], [1.685, 8.896, 21.921], [1.736, 5.498, 21.515], [8.72, 5.526, 20.213], [4.372, 9.192, 22.338], [8.39, 0.33, 24.224], [0.416, 0.329, 24.034], [5.665, 0.329, 24.023], [8.425, 8.814, 20.79], [9.502, 5.583, 24.509], [2.778, 6.957, 13.527], [3.228, 0.246, 15.139], [4.305, 7.062, 13.632], [7.077, 9.728, 13.885], [6.703, 1.48, 20.684], [2.928, 4.054, 14.045], [3.509, 1.856, 14.995], [8.132, 9.062, 18.78], [0.422, 4.257, 14.553], [6.175, 4.639, 18.324], [3.839, 0.735, 20.644], [6.537, 5.572, 17.255], [1.405, 4.063, 13.514], [4.766, 8.234, 12.769], [6.713, 3.623, 13.78], [8.644, 9.945, 17.643], [7.687, 7.538, 14.474], [5.724, 3.213, 17.884], [1.838, 6.816, 17.97], [7.224, 4.927, 14.477], [3.967, 2.837, 13.881], [3.366, 2.07, 21.271], [0.735, 5.937, 17.278], [8.459, 0.944, 17.946], [4.656, 10.195, 15.436], [4.863, 7.249, 15.0], [7.232, 6.846, 20.928], [9.657, 9.272, 14.178], [1.417, 2.724, 12.742], [4.144, 2.355, 12.518], [2.619, 10.173, 13.939], [3.472, 3.285, 20.392], [9.97, 4.005, 20.252], [5.277, 3.504, 14.484], [9.742, 5.357, 17.178], [7.565, 2.457, 13.856], [5.23, 5.184, 19.4], [8.341, 8.911, 13.685], [5.183, 9.678, 18.531], [2.776, 5.801, 18.569], [9.782, 7.296, 20.498], [5.537, 9.382, 20.016]]}, "run_times": ["melt and quench of 2 cells with the learned potential PET-MAD, 64 runs (186 atoms): 3,452 to 8,199 s each on 4 vCPUs (AMD EPYC, Intel Xeon).", "r²SCAN relaxation, 126 runs (186 atoms): 158 to 898 s each on 16 vCPUs (AMD EPYC, Intel Xeon).", "HSE06 single point, 4 runs (186 atoms): 742 to 1,096 s each on 16 vCPUs (AMD EPYC)."]}